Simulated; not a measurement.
{"formula": "Ca5Ag3", "space_group": "I4/mcm", "property": "orbital make-up of the electronic states", "method": {"name": "r²SCAN, with Löwdin's projections of the states", "program": "our DFT code", "known_error": "In our tests on 61 crystals, our DFT code and VASP agreed within 0.05 eV on a centre and 1 point on a share nine times in ten, but another choice of orbitals often changes a share by 10 to 60% of itself, and typically moves a centre by 0.1 eV, or by 0.3 for an early metal's d and 0.7 for a metal's p."}, "notes": ["Our DFT code projects the states on free atoms' orbitals, made orthogonal by Löwdin's method, and our own script averages over energy, so counts and shares are approximate.", "A shell's centre is the mean energy of the middle 80% of its filled states, over all its element's atoms, and its marks are the means around their 10% and 90% points. Its count includes its share of the bonds, so a formally empty shell has one too.", "Energies are from the Fermi level, and states are counted down to −12 eV. A shell may have gaps between its marks, so its centre is a mean and needn't be a level. Weight in a distant band can pull a mark far out, and the centre too.", "Densities of states are of both spins, and are converged to about 5%, except beside narrow peaks and in dips. Those at the Fermi level are averaged over about 0.1 eV, so beside a steep edge they take in its tail.", "The empty d shell of Ca is projected on for the shares, and not for the counts.", "The d shell of Ca is wide enough to take in part of the neighbours' states, so its weight at the Fermi level can be too high."], "caution": "Some of these results are doubtful; see the notes after them.", "structure": {"cell": {"a": 7.951, "c": 14.966}, "sites": [["Ca", "4c", 0, 0, 0], ["Ca", "16l", 0.1692, 0.6692, 0.1451], ["Ag", "4a", 0, 0, 0.25], ["Ag", "8h", 0.3752, 0.8752, 0]], "relaxed_in": "r²SCAN", "starting_structure": "a measured one from the Crystallography Open Database"}, "values": {"filled_shells": {"Ag 4d": {"electrons_per_atom": 9.9, "centre_eV": -5.03, "lower_mark_eV": -5.6, "upper_mark_eV": -4.7}}, "states_at_the_fermi_level_per_eV_per_atom": 0.64, "mean_states_per_eV_per_atom_in_ranges_from_the_fermi_level": {"−1.5 to 0 eV": 0.46, "−0.3 to 0 eV": 0.57, "0 to 0.3 eV": 0.66, "0 to 1.5 eV": 0.93}, "shares_at_the_fermi_level_percent": {"Ca 3d": 55, "Ag 4d": 2, "the rest": 44}, "states_at_the_fermi_level_per_eV_per_atom_of_its_element": {"Ca 3d": 0.56, "Ag 4d": 0.029}}, "ground_state": {"method": "r²SCAN", "program": "our DFT code", "energy_above_hull_meV_per_atom": 0, "magnetic_order": "none"}, "notes_on_the_results": {"notes": ["Within 1.5 eV of the Fermi level the density of states, per eV and atom and averaged over about 0.1 eV, is highest (1.39) at +1.15 eV. It stays above half of that from +0.38 to +1.38 eV. Within 1.5 eV of the Fermi level it is lowest (0.30) at −1.35 eV.", "The rest of the states lies in shells that aren't named, such as most elements' outer s, or in no orbital, as between the atoms. At the Fermi level it is so large that the named shells are a poor description. Most metals' empty p shells aren't projected on, so their neighbours' counts and shares take in part of that weight."]}, "run_times": {"this_property": ["Our DFT code, r²SCAN single point with density of states, 2 runs (16 atoms, 5×5×5 k-mesh, 10×10×10 k-mesh for the density of states): 27 to 35 s each on 16 vCPUs (AMD EPYC).", "Of these, the runs added for the analysis of the shells (methods run: r²SCAN) used 7.2 vCPU-minutes.", "Of these, the runs added for the analysis of the Fermi level (methods run: r²SCAN) used 9.3 vCPU-minutes.", "A calculation may also rest on runs that weren't added for it."]}}